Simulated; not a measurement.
{"formula": "TlCuSbBr6", "space_group": "C2", "property": "altermagnetism and spin splitting", "method": {"name": "r²SCAN+U+rVV10 (U = 3 eV on Cu)", "program": "dft", "known_error": "Its classing of a given order agreed with a second analysis for all 137 antiferromagnets in our tests, so it is as sure as the calculated order and structure."}, "notes": ["In the calculated order, spins are opposed in all of the Cu–Cu pairs at 6.90 Å and in none at 6.94 Å. The real crystal's pattern can be another.", "The values leave out spin–orbit coupling.", "The remaining notes are on the crystal's structure and ground state.", "In our tests on five chlorides and bromides, the gap in r²SCAN with a U was up to 1.5 eV too narrow.", "r²SCAN+U+rVV10 can choose the wrong magnetic order, or give one to a crystal that really has none.", "Where Cu is beyond divalent, the gap and the moments can be false: r²SCAN with a U gave both to LaCuO₃, whose films are paramagnetic metals (Wang et al., arXiv:2504.07369, 2025)."], "structure": {"cell": {"a": 7.25, "b": 11.826, "c": 6.898, "beta": 95.3}, "sites": [["Tl", "2a", 0, 0, 0], ["Cu", "2b", 0, 0.6801, 0.5], ["Sb", "2b", 0, 0.3371, 0.5], ["Br", "4c", 0.1242, 0.5367, 0.7309], ["Br", "4c", 0.1814, 0.1948, 0.7535], ["Br", "4c", 0.175, 0.8264, 0.6967]], "relaxed_in": "r²SCAN+U+rVV10 (U = 3 eV on Cu)", "starting_structure": "a calculated one from the Alexandria database"}, "values": {"is_altermagnet": false, "largest_spin_moment_within_a_sphere_μB": 0.46}, "ground_state": {"method": "r²SCAN+U+rVV10", "program": "dft", "energy_above_hull_meV_per_atom": 60, "magnetic_order": "antiferromagnetic"}, "notes_on_the_results": {"notes": ["It isn't an altermagnet, since a translation takes one spin's atoms to the other's, which makes the two spins' bands the same at every k-point. None of the orders that were searched is one."]}}